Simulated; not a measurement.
{"formula": "Y2Pt4Ga3", "space_group": "Cmce", "property": "relaxed structure and formation energy", "method": {"name": "r²SCAN", "program": "our DFT code", "known_error": "On alloys and other crystals with few anions or none in our tests, it missed measured formation enthalpies by 0.05 eV per atom and volumes by 1.5% on average. Its competing phases and elements may have used any of our builds. Put on one zero, their energies agreed within 0.13 meV per atom in nine of ten, but about one magnetic run in fifty ended in another state."}, "notes": ["A learned potential took the relaxation's first steps, and DFT finished it. No distortion of lower symmetry was looked for, except any that an order of spins or orbitals brings, so the crystal may be unstable against one.", "The values with spin–orbit coupling rest on a further run, with no atom moved. All the others leave it out. In our tests on six compounds, our DFT code and VASP differed by 0.01 eV per atom on average in the coupling's effect on the formation energy.", "The hull is built from a list of measured and predicted phases of these elements, in the same method. Most of those were relaxed by a learned potential and then loosely by DFT, which in a few left the potential's cell as it was.", "In our tests the cohesive energies of 22 transition metals missed by 0.4 eV per atom on average, and a compound carries its elements' errors in proportion.", "The states at the Fermi level are averaged over about 0.1 eV.", "A label such as Pt1 counts that element's sites, in the structure's order.", "The formation energy is relative to hcp Y (ferromagnetic in r²SCAN, unlike the real metal; the moments lower that metal by about 40 meV per Y atom), fcc Pt and α-Ga.", "Our list of phases has no other structure of this formula, so none was compared."], "structure": {"cell": {"a": 5.573, "b": 15.225, "c": 7.551}, "sites": [["Y", "8f", 0, 0.1069, 0.4089], ["Pt", "8e", 0.25, 0.4399, 0.25], ["Pt", "8f", 0, 0.1814, 0.0238], ["Ga", "4a", 0, 0, 0], ["Ga", "8e", 0.25, 0.269, 0.25]], "relaxed_in": "r²SCAN", "before_relaxation": {"source": "a calculated one from the Alexandria database", "space_group": "Cmce", "cell": {"a": 5.61, "b": 15.301, "c": 7.641}, "sites": [["Y", "8f", 0, 0.1072, 0.4087], ["Pt", "8e", 0.25, 0.4408, 0.25], ["Pt", "8f", 0, 0.1815, 0.0247], ["Ga", "4a", 0, 0, 0], ["Ga", "8e", 0.25, 0.2698, 0.25]]}}, "values": {"formation_energy_eV_per_atom": -1.103, "energy_above_hull_meV_per_atom": 6, "cohesive_energy_eV_per_atom": 5.49, "band_gap_eV": 0.0, "states_at_fermi_level_per_eV_per_atom": 0.45, "unenhanced_sommerfeld_coefficient_mJ_per_K2_per_mol_of_atoms": 1.06, "density_g_per_cm3": 12.1, "volume_Å3_per_atom": 17.8, "magnetic_order": "none", "formation_energy_with_spin_orbit_eV_per_atom": -1.081, "band_gap_with_spin_orbit_eV": 0.0, "states_at_fermi_level_with_spin_orbit_per_eV_per_atom": 0.44, "dimensions_of_bonding": 3, "is_polar": false, "nearest_neighbours_Å": {"Pt–Ga": 2.52, "Y–Pt": 3.01}, "neighbours": {"Y": "8 Pt at 3.01 to 3.34 Å, 7 Ga at 3.08 to 3.49 Å and 3 Y (1 at 3.53 and 2 at 3.68 Å)", "Pt1": "3 Ga (2 at 2.52 and 1 at 2.60 Å), 4 Pt (2 at 2.79 and 2 at 3.10 Å) and 4 Y (2 at 3.01 and 2 at 3.14 Å)", "Pt2": "5 Ga (2 at 2.58, 2 at 2.60 and 1 at 2.77 Å), 4 Y (2 at 3.05, 1 at 3.12 and 1 at 3.34 Å) and 2 Pt at 3.10 Å", "Ga1": "6 Pt (4 at 2.52 and 2 at 2.77 Å) and 6 Y (4 at 3.30 and 2 at 3.49 Å) [icosahedron]", "Ga2": "5 Pt (2 at 2.58 and 3 at 2.60 Å), 2 Ga at 2.79 Å and 4 Y (2 at 3.08 and 2 at 3.48 Å)"}, "lowest_mixture_of_other_formulas": [{"formula": "Y4Pt7Ga6", "space_group": "Im-3m", "share_of_atoms": 0.693, "formation_energy_eV_per_atom": -1.127, "structure_is_from": "our own calculations"}, {"formula": "YPt3Ga2", "space_group": "P6_3/mmc", "share_of_atoms": 0.222, "formation_energy_eV_per_atom": -1.028, "structure_is_from": "Alexandria"}, {"formula": "Y6Pt13Ga4", "space_group": "Im-3m", "share_of_atoms": 0.085, "formation_energy_eV_per_atom": -1.173}], "energy_above_that_mixture_meV_per_atom": 6}, "notes_on_the_results": {"notes": ["The relaxed crystal is itself among the listed phases, one from Alexandria.", "No lower state came from starting with parallel or opposed spins."]}, "run_times": {"relaxation_and_ground_state": ["The learned potential PET-MAD, first guess at the structure, which DFT may not use (18 atoms): 13 s on 4 vCPUs (Intel Xeon).", "Our DFT code, r²SCAN single point, 11 runs: from 18 s (18 atoms, 120 k-points, light settings) to 2.7 min (18 atoms, 120 k-points, spin-polarised, light settings) on 4 vCPUs, summing to 12 min.", "Our DFT code, r²SCAN relaxation (18 atoms, 144 k-points, 6 steps): 39 s on 4 vCPUs (AMD EPYC 9R45).", "Our DFT code, r²SCAN single point with band energies (18 atoms, 160 k-points, bands at 134 k-points): 4 s on one H100 GPU.", "Our DFT code, r²SCAN single point with density of states (18 atoms, 72 k-points, 576-point k-mesh for the density of states): 34 s on 4 vCPUs (AMD EPYC 9R45).", "Our DFT code, r²SCAN+SOC single point with density of states (18 atoms, 72 k-points, 576-point k-mesh for the density of states): 68 s on 16 vCPUs (AMD EPYC).", "Together these used 70 vCPU-minutes and 4 s of an H100."]}}